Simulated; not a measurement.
{"formula": "Ti4GaAsN2", "space_group": "P-6m2", "property": "Bader charges", "method": {"name": "r²SCAN, with Bader's analysis of the density", "program": "our DFT code", "known_error": "In our tests on over 100 crystals, our DFT code's and VASP's mean charges of an element differed by 0.01 e in the median, and by about 0.3 e at most, in perchlorates, where our DFT code's match a calculation with all the electrons."}, "notes": ["Sites are numbered by element in the order of the structure's list, and are given only where an element's atoms differ by 0.05 e or more.", "A Bader charge is not an oxidation state: in a salt it's usually smaller, and in an alloy it also counts how the atoms share the space.", "Our own script averages the atoms' charges, and gives any maximum of the density on a bond between two like atoms of a non-metal or metalloid to those atoms.", "Electrons between the atoms, as in an electride, count as an atom's unless the density has a maximum there."], "values": {"mean_charges_e": {"Ti": 1.51, "Ga": -1.01, "As": -1.22, "N": -1.91}, "charges_of_unlike_sites_e": {"Ti1": 1.54, "Ti2": 1.48}, "mean_basin_volumes_Å3": {"Ti": 9.4, "Ga": 22.0, "As": 20.0, "N": 11.8}}, "structure": {"cell": {"a": 3.1, "c": 12.412}, "sites": [["Ti", "2g", 0, 0, 0.3513], ["Ti", "2h", "1/3", "2/3", 0.1722], ["Ga", "1a", 0, 0, 0], ["As", "1d", "1/3", "2/3", 0.5], ["N", "2i", "2/3", "1/3", 0.2596]], "relaxed_in": "r²SCAN", "starting_structure": "a calculated one from the Open Quantum Materials Database"}, "ground_state": {"method": "r²SCAN", "program": "our DFT code", "energy_above_hull_meV_per_atom": 69, "magnetic_order": "none"}, "run_times": {"this_property": ["Our DFT code, r²SCAN single point with Bader charges (8 atoms, 1,024 k-points): 31 s on 4 vCPUs (AMD EPYC)."]}}